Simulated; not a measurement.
{"material": "amorphous SiO₂/largely crystalline HfO₂ with an oxide layer of 75% Dy and 25% Ca", "family": "dipole layers between amorphous silica and largely crystalline hafnia", "design": {"dopant": "Ca", "codopant": "Dy", "share": 75}, "added_cations_1e14_per_cm2": {"Ca": 1.81, "Dy": 5.44}, "method": "Learned potentials made this structure. NEP89 quenched the two films, and PET-MAD relaxed them, and then, with every mass set to 25 u, melted the middle of the stack at 5000 K, held it at 3200 K for 4.5 ps, cooled it to 1400 K in 9 ps and then to 100 K, and relaxed it. r²SCAN in our DFT code at 500 eV (PAW, Γ point, dipole correction) then relaxed it for up to 12 steps, towards 0.12 eV/Å. Atoms tagged 0 stayed where the potentials put them, and those tagged 2 moved as one body. The undoped stacks' and crystalline oxides' values were calculated beforehand in our DFT code, with the same PAW files. A threshold shift is the vacuum step of a blank, which is the same stack with a layer of HfO₂, less this stack's. The learned potential is poor for open 4f shells, so it melted Y in place of Dy, and only the DFT relaxation tells the two apart. There Dy is trivalent, with its 4f electrons held in the core, so their levels are left out of the gap.", "check_against_measurements": "This method missed its check: for six elements, differences between mean shifts were 0.32 V off, where 0.25 was allowed and predicting no change gives 0.44. That supports a large change's direction, and not its size. The other quantities are unchecked. No measured shift was compared for Ca. Measured with Dy alone, in other stacks: about −0.25 V from a 1 nm cap, of which an unknown share reached the interface (Van Elshocht et al., Journal of Vacuum Science and Technology B 27, 209, 2009).", "limits": "There is no silicon channel, gate metal or fixed charge, and the layer was put at the interface by hand. The potentials have no explicit long-range electrostatics. PET-MAD's energies favour large dipoles more than r²SCAN's do, so it probably exaggerates differences between layers. The slab's free faces can set its gap. The melt's height is fixed by an assumed volume for each oxide, which the added thickness mostly repeats.", "note": "This is one small glass. Its step scatters from glass to glass by 0.6 to 1.2 V, depending on the layer, so only the mean of many is a prediction. A state's shares are as our DFT code divides it among the atoms, and another division would give other shares.", "caution": "Some of these results are doubtful; see the notes after them.", "zero_of_the_shifts": "The blank only adds HfO₂ to HfO₂, which should shift nothing, yet its vacuum step lies 0.26 ± 0.05 V from that of the stack with no layer, for an unknown cause. So the zero of these shifts is unsure by about that much, and those from the blank were mostly more negative than the measured ones.", "threshold_shift_of_all_cells_V": {"mean": -0.595, "standard_error": 0.078, "cells": 128, "mean_from_the_stack_with_no_layer": -0.33}, "r2SCAN": {"vacuum_step_hafnia_less_silica_eV": -1.698, "slab_gap_eV": 3.886, "highest_filled_state_shares": {"O": 0.95, "Si": 0.02, "Hf": 0.0, "Dy": 0.02, "Ca": 0.01}, "lowest_empty_state_shares": {"O": 0.52, "Si": 0.01, "Hf": 0.41, "Dy": 0.04, "Ca": 0.01}, "threshold_shift_V": 0.275, "largest_force_left_eV_per_angstrom": 0.094, "dopants": {"Ca": {"effective_coordination_number": 4.32, "oxygen_bond_angstrom": 2.345, "share_of_its_oxygens_on_Si": 0.73, "share_of_its_oxygens_on_Hf": 0.18}, "Dy": {"effective_coordination_number": 5.25, "oxygen_bond_angstrom": 2.233, "share_of_its_oxygens_on_Si": 0.56, "share_of_its_oxygens_on_Hf": 0.48}}, "Si_O_Si_bridges": 40, "oxygens_on_one_Si": 16, "O_O_bonds": 0}, "structure_from_the_learned_potentials": {"cell_angstrom": [10.5, 10.5, 29.0], "elements": "O O Si O O O O O O Si Si O Si Si Si O O O Si O O O Si O O O Si Si O O Si O O O Si O Si O O Si O O O O O Si O Si O Si Si O O Si Si Si O O O O O Si O O O O Si Si O O O O Hf Hf O Hf O O Hf O Hf O O Hf Hf O Hf O Hf O O O O O O Hf O O O O O Hf O Hf O O Hf Hf O O Hf O O O O O O O O O Hf O O O O Hf O O Hf Hf Hf O O Hf O Hf Hf O O O O O Hf O O Dy O Dy O O O O Dy Dy O O Dy Ca Ca O Dy O O", "tags": "1000010001111101010001000001111010010001110111011001110010010001001010101112121211112221212222111111221111212121222121221211221211112222222211221111111111111111111", "positions_angstrom": [[4.927, 4.33, 10.109], [2.27, 1.735, 8.374], [4.449, 5.534, 6.176], [8.019, 7.15, 5.184], [8.524, 3.012, 6.408], [0.633, 4.625, 10.451], [5.318, 6.712, 5.436], [0.569, 9.319, 8.624], [6.514, 10.289, 7.674], [3.147, 9.862, 10.412], [3.0, 5.037, 13.871], [5.904, 8.474, 9.718], [0.297, 9.124, 14.277], [0.324, 8.722, 11.383], [6.81, 8.898, 8.492], [9.716, 9.845, 11.226], [5.598, 1.404, 5.811], [8.323, 9.023, 9.079], [6.651, 0.181, 6.076], [6.735, 7.722, 7.382], [9.37, 0.597, 7.828], [7.632, 2.411, 13.241], [8.494, 4.187, 7.521], [1.124, 5.967, 8.3], [9.398, 8.479, 6.875], [2.342, 7.92, 7.153], [1.857, 1.486, 6.786], [9.939, 3.525, 10.121], [3.712, 0.776, 10.906], [2.204, 3.847, 14.623], [6.073, 9.434, 13.813], [7.057, 4.287, 8.221], [6.39, 8.827, 12.318], [2.818, 5.676, 6.082], [5.484, 4.293, 8.566], [3.712, 4.544, 12.436], [4.62, 2.615, 6.309], [8.17, 0.663, 5.639], [8.886, 5.684, 7.105], [5.442, 8.143, 11.215], [0.141, 8.201, 12.943], [7.838, 5.148, 13.331], [1.88, 10.378, 6.554], [5.253, 6.549, 11.464], [0.141, 2.123, 10.37], [1.265, 6.043, 9.922], [4.791, 5.529, 7.772], [4.179, 5.404, 11.114], [3.96, 8.743, 11.267], [1.972, 9.331, 7.788], [1.638, 6.504, 6.833], [8.698, 3.673, 11.178], [4.863, 5.58, 18.068], [8.438, 3.808, 12.814], [9.27, 1.555, 6.504], [6.573, 7.714, 5.762], [0.484, 7.313, 10.53], [0.367, 1.914, 6.227], [4.869, 4.063, 5.577], [5.879, 0.6, 13.753], [4.868, 2.918, 7.91], [9.285, 6.987, 6.222], [3.149, 9.836, 8.78], [7.306, 1.341, 15.822], [9.59, 3.572, 8.549], [6.321, 9.27, 5.289], [6.634, 1.896, 14.444], [9.541, 9.507, 8.131], [1.716, 9.58, 11.149], [3.066, 2.214, 5.989], [2.842, 5.956, 10.359], [0.346, 6.641, 5.831], [8.607, 4.652, 19.724], [1.534, 4.4, 19.676], [10.338, 0.49, 20.136], [3.295, 0.736, 22.279], [10.056, 3.266, 19.402], [8.545, 9.828, 21.8], [5.102, 9.55, 19.644], [6.794, 7.423, 23.813], [0.055, 1.721, 18.245], [6.968, 3.386, 19.324], [8.625, 5.944, 18.253], [8.568, 9.607, 19.552], [10.294, 5.984, 22.29], [3.291, 4.61, 23.764], [8.548, 3.319, 23.386], [1.854, 9.499, 14.431], [5.046, 8.571, 23.384], [4.103, 5.56, 15.034], [1.546, 7.1, 21.998], [5.043, 1.854, 21.993], [5.045, 7.102, 21.995], [3.293, 9.86, 23.747], [2.195, 6.382, 13.626], [5.343, 4.596, 16.226], [3.322, 5.697, 20.172], [6.809, 0.447, 20.025], [2.248, 7.815, 17.038], [4.878, 3.062, 17.731], [10.293, 7.422, 23.813], [3.295, 5.983, 22.29], [3.308, 0.49, 20.181], [3.343, 1.747, 18.567], [6.893, 8.443, 19.854], [1.654, 5.698, 18.216], [6.794, 5.986, 22.287], [0.3, 3.764, 15.2], [10.299, 2.169, 23.807], [7.25, 8.913, 14.768], [8.545, 8.574, 23.385], [10.381, 5.641, 20.245], [8.55, 4.578, 21.807], [1.549, 1.854, 21.988], [1.54, 9.826, 21.8], [6.704, 5.791, 20.085], [6.797, 9.866, 23.756], [3.16, 8.479, 19.797], [5.05, 9.827, 21.801], [10.3, 4.612, 23.764], [3.327, 6.973, 18.484], [3.295, 2.166, 23.813], [10.407, 8.55, 19.21], [1.738, 2.954, 18.156], [5.04, 4.576, 21.808], [5.044, 3.319, 23.388], [10.122, 5.452, 15.809], [6.795, 4.613, 23.758], [1.491, 9.666, 19.731], [5.106, 4.326, 19.665], [6.846, 7.032, 18.26], [4.893, 0.407, 18.137], [8.543, 7.103, 21.996], [10.297, 0.735, 22.28], [6.795, 2.172, 23.809], [1.545, 8.57, 23.384], [6.795, 0.737, 22.281], [3.297, 7.42, 23.816], [10.294, 9.864, 23.755], [8.546, 1.854, 21.993], [1.67, 0.416, 18.148], [9.906, 10.489, 14.229], [1.548, 3.318, 23.386], [1.545, 4.574, 21.805], [9.908, 3.397, 13.462], [10.172, 1.197, 12.321], [5.687, 3.113, 14.921], [3.057, 7.788, 15.02], [8.756, 0.575, 18.07], [1.7, 1.71, 12.469], [4.594, 9.005, 14.234], [8.154, 8.521, 17.667], [2.343, 2.396, 10.434], [6.703, 1.625, 18.074], [6.733, 5.958, 16.345], [5.06, 8.111, 18.119], [8.622, 10.044, 16.015], [8.308, 6.686, 14.766], [3.266, 0.378, 13.213], [10.216, 2.289, 16.379], [0.004, 6.999, 17.444], [10.133, 8.32, 15.557], [3.453, 3.171, 19.98]]}, "structure_after_r2SCAN": {"cell_angstrom": [10.5, 10.5, 29.0], "elements": "O O Si O O O O O O Si Si O Si Si Si O O O Si O O O Si O O O Si Si O O Si O O O Si O Si O O Si O O O O O Si O Si O Si Si O O Si Si Si O O O O O Si O O O O Si Si O O O O Hf Hf O Hf O O Hf O Hf O O Hf Hf O Hf O Hf O O O O O O Hf O O O O O Hf O Hf O O Hf Hf O O Hf O O O O O O O O O Hf O O O O Hf O O Hf Hf Hf O O Hf O Hf Hf O O O O O Hf O O Dy O Dy O O O O Dy Dy O O Dy Ca Ca O Dy O O", "tags": "1000010001111101010001000001111010010001110111011001110010010001001010101112121211112221212222111111221111212121222121221211221211112222222211221111111111111111111", "positions_angstrom": [[4.978, 4.324, 10.106], [2.27, 1.735, 8.374], [4.449, 5.534, 6.176], [8.019, 7.15, 5.184], [8.524, 3.012, 6.408], [0.81, 4.515, 10.384], [5.318, 6.712, 5.436], [0.569, 9.319, 8.624], [6.514, 10.289, 7.674], [3.222, 9.854, 10.405], [3.367, 5.005, 13.924], [5.85, 8.49, 9.675], [0.75, 8.986, 14.201], [0.43, 8.621, 11.365], [6.81, 8.898, 8.492], [9.782, 9.707, 11.301], [5.598, 1.404, 5.811], [8.32, 9.029, 9.088], [6.651, 0.181, 6.076], [6.735, 7.722, 7.382], [9.37, 0.597, 7.828], [8.118, 2.272, 13.135], [8.494, 4.187, 7.521], [1.124, 5.967, 8.3], [9.398, 8.479, 6.875], [2.342, 7.92, 7.153], [1.857, 1.486, 6.786], [10.017, 3.506, 10.09], [3.773, 0.788, 10.851], [2.676, 3.725, 14.618], [6.47, 9.347, 13.728], [7.057, 4.287, 8.221], [6.622, 8.738, 12.215], [2.818, 5.676, 6.082], [5.484, 4.293, 8.566], [3.884, 4.554, 12.414], [4.62, 2.615, 6.309], [8.17, 0.663, 5.639], [8.886, 5.684, 7.105], [5.525, 8.157, 11.202], [0.408, 8.048, 12.918], [8.032, 5.022, 13.421], [1.88, 10.378, 6.554], [5.322, 6.568, 11.43], [0.151, 2.078, 10.38], [1.348, 5.986, 9.9], [4.791, 5.529, 7.772], [4.26, 5.415, 11.088], [4.083, 8.842, 11.376], [1.972, 9.331, 7.788], [1.638, 6.504, 6.833], [8.819, 3.836, 11.131], [5.488, 5.466, 17.876], [8.736, 3.795, 12.775], [9.27, 1.555, 6.504], [6.573, 7.714, 5.762], [0.516, 7.214, 10.515], [0.367, 1.914, 6.227], [4.869, 4.063, 5.577], [6.318, 0.507, 13.604], [4.868, 2.918, 7.91], [9.285, 6.987, 6.222], [3.149, 9.836, 8.78], [7.796, 1.219, 15.662], [9.59, 3.572, 8.549], [6.321, 9.27, 5.289], [7.077, 1.771, 14.316], [9.541, 9.507, 8.131], [1.784, 9.502, 11.071], [3.066, 2.214, 5.989], [2.919, 5.978, 10.352], [0.346, 6.641, 5.831], [9.249, 4.495, 19.514], [2.172, 4.253, 19.43], [11.032, 0.367, 19.898], [3.967, 0.59, 22.045], [10.695, 3.127, 19.172], [9.216, 9.682, 21.567], [5.737, 9.429, 19.435], [7.465, 7.277, 23.58], [0.689, 1.573, 18.025], [7.607, 3.248, 19.165], [9.212, 5.79, 18.059], [9.193, 9.46, 19.365], [10.966, 5.838, 22.057], [3.962, 4.464, 23.53], [9.22, 3.173, 23.153], [2.304, 9.358, 14.28], [5.718, 8.425, 23.151], [4.586, 5.512, 14.954], [2.218, 6.954, 21.764], [5.715, 1.709, 21.76], [5.717, 6.956, 21.762], [3.964, 9.714, 23.513], [2.491, 6.325, 13.832], [5.933, 4.534, 16.022], [3.97, 5.551, 19.96], [7.456, 0.313, 19.819], [2.747, 7.888, 17.12], [5.531, 2.961, 17.536], [10.965, 7.276, 23.579], [3.967, 5.837, 22.057], [3.956, 0.356, 19.937], [3.985, 1.617, 18.331], [7.506, 8.305, 19.679], [2.331, 5.548, 17.967], [7.466, 5.84, 22.054], [0.732, 3.677, 15.031], [10.97, 2.024, 23.573], [7.712, 8.822, 14.594], [9.217, 8.428, 23.152], [11.04, 5.512, 19.984], [9.222, 4.432, 21.574], [2.221, 1.708, 21.755], [2.212, 9.68, 21.566], [7.338, 5.653, 19.877], [7.469, 9.72, 23.523], [3.834, 8.335, 19.694], [5.722, 9.681, 21.567], [10.971, 4.466, 23.531], [3.957, 6.861, 18.356], [3.966, 2.021, 23.58], [11.008, 8.405, 19.09], [2.365, 2.807, 17.93], [5.712, 4.43, 21.574], [5.716, 3.173, 23.155], [10.611, 5.345, 15.697], [7.467, 4.467, 23.525], [2.148, 9.505, 19.464], [5.74, 4.185, 19.448], [7.451, 6.885, 18.094], [5.551, 0.287, 17.924], [9.215, 6.957, 21.762], [10.968, 0.589, 22.047], [7.466, 2.027, 23.576], [2.217, 8.424, 23.151], [7.466, 0.591, 22.048], [3.969, 7.274, 23.583], [10.966, 9.718, 23.522], [9.218, 1.708, 21.76], [2.321, 0.281, 17.893], [10.379, 10.36, 14.183], [2.219, 3.173, 23.153], [2.217, 4.429, 21.572], [10.263, 3.476, 13.305], [10.274, 1.08, 12.317], [6.13, 2.995, 14.741], [3.512, 7.769, 15.078], [9.373, 0.432, 17.888], [1.818, 1.607, 12.452], [5.026, 8.978, 14.286], [8.762, 8.37, 17.516], [2.359, 2.378, 10.422], [7.344, 1.522, 17.901], [7.318, 5.886, 16.164], [5.664, 7.988, 17.917], [9.084, 9.891, 15.891], [8.88, 6.623, 14.602], [3.544, 0.41, 13.156], [10.687, 2.206, 16.213], [0.579, 6.855, 17.356], [10.669, 8.208, 15.52], [4.086, 3.029, 19.75]]}, "notes_on_the_results": {"known_limit": "Where our DFT code holds a lanthanide's 4f shell in the core, it uses pslibrary's PAW files with an added f projector. That projector was set by agreement with VASP, so a repeat in VASP isn't wholly independent. "}, "run_times": ["melt and quench of 2 cells with the learned potential PET-MAD, 64 runs (163 atoms): 2,611 to 8,496 s each on 4 vCPUs (AMD EPYC, Intel Xeon).", "r²SCAN relaxation in our DFT code, 128 runs (163 atoms): 133 to 1,072 s each on 16 vCPUs (AMD EPYC, Intel Xeon).", "HSE06 single point in our DFT code, 4 runs (163 atoms): 507 to 1,267 s each on 16 vCPUs (AMD EPYC, Intel Xeon)."]}